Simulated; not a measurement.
{"formula": "Nd2Te3", "space_group": "Pnma", "property": "band gap", "method": {"name": "HSE06, without phonons or spin–orbit coupling", "program": "our DFT code", "known_error": "We have no test on a narrow gap among heavy atoms with 4f electrons in the core, and in our tests on 56 compounds of Tl, Pb or Bi, HSE06 without spin–orbit coupling missed the measured gap by 0.5 eV on average, and was usually too wide."}, "notes": ["Spin–orbit coupling, which is left out, may narrow or close this gap.", "In our tests on 257 tellurides, it took 0.2 eV off the gap in the median, and up to 0.6.", "Real 4f levels can lie within the gap, and absorb light below it.", "The gap with spin–orbit coupling isn't calculated, since our PAW files with 4f electrons in the core are only scalar-relativistic.", "The remaining notes are on the crystal's structure and ground state.", "Nd is calculated as trivalent, with its 4f electrons held in the core, so their moment and levels are left out. Its PAW file is pslibrary's, regenerated with an added f projector that was set by agreement with VASP."], "caution": "The crystal's structure or ground state is in some doubt; see the notes after the results.", "values": {"band_gap_eV": 0.37, "gap_type": "direct", "valence_top_at": "Γ", "conduction_bottom_at": "Γ", "least_direct_gap_eV": 0.37, "band_gap_with_spin_orbit_eV": null}, "measured": ["Measured on Nd2Te3 (phase not stated): band gap 0.8 eV.", "Measured on Nd2Te3 (Th3P4 type, I-43d): band gap 0.6 eV."], "structure": {"cell": {"a": 12.294, "b": 4.411, "c": 11.982}, "sites": [["Nd", "4c", 0.0166, 0.25, 0.1874], ["Nd", "4c", 0.1961, 0.25, 0.4985], ["Te", "4c", 0.1193, 0.25, 0.9428], ["Te", "4c", 0.2748, 0.25, 0.1982], ["Te", "4c", 0.4569, 0.25, 0.8764]], "relaxed_in": "r²SCAN+rVV10", "starting_structure": "a measured one from the Crystallography Open Database"}, "ground_state": {"method": "r²SCAN+rVV10", "program": "our DFT code", "energy_above_hull_meV_per_atom": 0, "band_gap_eV": 0.14, "magnetic_order_without_4f_moments": "none"}, "notes_on_the_results": {"notes": ["The remaining notes are on the crystal's structure and ground state.", "Learned potentials relaxed some other structures of this formula and put them higher, and DFT didn't calculate them, so one may still be lower.", "A further run in VASP shows that spin–orbit coupling may open, close or invert a gap in the ground state."]}, "run_times": {"this_property": ["Our DFT code, HSE06 single point with band energies, 3 runs (20 atoms, 20 k-points): from 3.1 min (bands at 2 k-points) to 7.1 min (bands at 5 k-points) on 32 vCPUs (AMD EPYC), summing to 15 min."]}}